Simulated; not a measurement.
{"formula": "Sc2Ir3Si", "space_group": "R-3m", "property": "Bader charges", "method": {"name": "r²SCAN, with Bader's analysis of the density", "program": "our DFT code", "known_error": "In our tests on over 100 crystals, our DFT code's and VASP's mean charges of an element differed by 0.01 e in the median, and by about 0.3 e at most, in perchlorates, where our DFT code's match a calculation with all the electrons."}, "notes": ["A Bader charge is not an oxidation state: in a salt it's usually smaller, and in an alloy it also counts how the atoms share the space.", "Our own script averages the atoms' charges, and gives any maximum of the density on a bond between two like atoms of a non-metal or metalloid to those atoms.", "Electrons between the atoms, as in an electride, count as an atom's unless the density has a maximum there.", "The values leave out spin–orbit coupling."], "caution": "The crystal's structure or ground state is in some doubt; see the notes after the results.", "structure": {"cell": {"a": 5.395, "c": 11.361}, "sites": [["Sc", "6c", 0, 0, 0.3732], ["Ir", "9d", 0.5, 0, 0.5], ["Si", "3a", 0, 0, 0]], "relaxed_in": "r²SCAN", "starting_structure": "a calculated one from the Alexandria database"}, "values": {"mean_charges_e": {"Sc": 1.64, "Ir": -1.4, "Si": 0.93}, "mean_basin_volumes_Å3": {"Sc": 10.4, "Ir": 21.4, "Si": 10.5}}, "ground_state": {"method": "r²SCAN", "program": "our DFT code", "energy_above_hull_meV_per_atom": 29, "magnetic_order": "none"}, "notes_on_the_results": {"notes": ["The remaining notes are on the crystal's structure and ground state.", "Another structure of this formula, one built by analogy with a form of Sc₂Co₃Si, in space group P6_3/mmc, lies 11 meV per atom below the crystal."]}, "run_times": {"this_property": ["Our DFT code, r²SCAN single point with Bader charges (6 atoms, 10×10×10 k-mesh): 24 s on 4 vCPUs (AMD EPYC)."]}}